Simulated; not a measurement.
{"formula": "PdAu2Ga2", "space_group": "C2/m", "property": "relaxed structure and formation energy", "method": {"name": "r²SCAN", "program": "dft", "known_error": "On alloys and other crystals with few anions or none in our tests, it missed measured formation enthalpies by 0.05 eV per atom and volumes by 1.5% on average. Its competing phases and elements may have used any of our builds. Put on one zero, their energies agreed within 0.13 meV per atom in nine of ten, but about one magnetic run in fifty ended in another state."}, "notes": ["The values with spin–orbit coupling rest on a further run, with no atom moved. All the others leave it out.", "The hull is built from a list of measured and predicted phases of these elements, in the same method. Most of those were relaxed by a learned potential and then loosely by DFT, which in a few left the potential's cell as it was.", "In our tests the cohesive energies of 22 transition metals missed by 0.4 eV per atom on average, and a compound carries its elements' errors in proportion.", "The states at the Fermi level are averaged over about 0.1 eV.", "The formation energy is relative to fcc Pd (ferromagnetic in r²SCAN, unlike the real metal; the moments lower that metal by about 10 meV per Pd atom), fcc Au and α-Ga.", "Our list of phases has no other structure of this formula, so none was compared."], "structure": {"cell": {"a": 9.409, "b": 3.689, "c": 6.275, "beta": 131.82}, "sites": [["Pd", "2a", 0, 0, 0], ["Au", "4i", 0.1974, 0, 0.6315], ["Ga", "4i", 0.4338, 0, 0.2155]], "relaxed_in": "r²SCAN", "before_relaxation": {"source": "a calculated one from the Alexandria database", "space_group": "C2/m", "cell": {"a": 9.503, "b": 3.712, "c": 6.374, "beta": 131.68}, "sites": [["Pd", "2a", 0, 0, 0], ["Au", "4i", 0.1964, 0, 0.6249], ["Ga", "4i", 0.4274, 0, 0.2084]]}}, "values": {"formation_energy_eV_per_atom": -0.253, "energy_above_hull_meV_per_atom": 103, "cohesive_energy_eV_per_atom": 3.58, "band_gap_eV": 0.0, "states_at_fermi_level_per_eV_per_atom": 0.23, "unenhanced_sommerfeld_coefficient_mJ_per_K2_per_mol_of_atoms": 0.55, "density_g_per_cm3": 13.09, "volume_Å3_per_atom": 16.23, "magnetic_order": "none", "formation_energy_with_spin_orbit_eV_per_atom": -0.26, "band_gap_with_spin_orbit_eV": 0.0, "states_at_fermi_level_with_spin_orbit_per_eV_per_atom": 0.24, "dimensions_of_bonding": 3, "is_polar": false, "nearest_neighbours_Å": {"Pd–Ga": 2.6, "Au–Ga": 2.73}, "neighbours": {"Pd": "4 Ga at 2.60 Å and 6 Au (4 at 2.84 and 2 at 3.06 Å)", "Au": "6 Ga at 2.73 to 2.92 Å, 3 Pd (2 at 2.84 and 1 at 3.06 Å) and 3 Au (1 at 2.89 and 2 at 3.05 Å) [cuboctahedron]", "Ga": "2 Pd at 2.60 Å, 6 Au at 2.73 to 2.92 Å and 3 Ga (1 at 2.89 and 2 at 3.19 Å)"}, "shortest_distances_of_other_pairs_Å": {"Pd–Pd": 3.69}, "lowest_mixture_of_other_formulas": [{"formula": "Au3Ga2", "space_group": "Pnma", "share_of_atoms": 0.5, "formation_energy_eV_per_atom": -0.187, "structure_is_from": "Alexandria"}, {"formula": "PdGa", "space_group": "P2_13", "share_of_atoms": 0.4, "formation_energy_eV_per_atom": -0.656, "structure_is_from": "the Materials Project"}, {"formula": "Au", "share_of_atoms": 0.1}], "energy_above_that_mixture_meV_per_atom": 103}, "notes_on_the_results": {"notes": ["DFT reaches this structure both by itself and after a learned potential has taken the relaxation's first steps. No distortion of lower symmetry was looked for, except any that an order of spins or orbitals brings, so the crystal may be unstable against one.", "No lower state came from starting with parallel spins."]}, "run_times": {"relaxation_and_ground_state": ["The learned potential PET-MAD, first guess at the structure, which DFT may not use (5 atoms): 13 s on 4 vCPUs (AMD EPYC).", "r²SCAN single point, 6 runs (5 atoms): from 8 s (96 k-points, spin-polarised) to 29 s (1,176 k-points) on 4 vCPUs (Intel Xeon), summing to 88 s.", "r²SCAN relaxation, 3 runs (5 atoms): from 9 s (480 k-points, 2 steps) to 36 s (1,176 k-points, 10 steps) on 16 vCPUs (Intel Xeon), summing to 74 s.", "r²SCAN relaxation (5 atoms, 180 k-points, 5 steps): 13 s on 4 vCPUs (Intel Xeon).", "r²SCAN single point with band energies (5 atoms, 576 k-points, bands at 734 k-points): 11 s on 16 vCPUs (Intel Xeon).", "r²SCAN single point with density of states (5 atoms, 240 k-points, 1,920-point k-mesh for the density of states): 11 s on 16 vCPUs (Intel Xeon).", "r²SCAN+SOC single point with density of states (5 atoms, 240 k-points, 1,920-point k-mesh for the density of states): 37 s on 16 vCPUs (Intel Xeon).", "Together these used 43 vCPU-minutes."]}}